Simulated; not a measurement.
{"formula": "Tl2CuPa2S6", "space_group": "C2/m", "property": "magnetic ground state among collinear orders", "method": {"name": "r²SCAN+rVV10", "program": "dft", "known_error": "On compounds of Ce, Yb and the actinides in our tests, it told rightly whether a magnet has a net moment or is an antiferromagnet in 29 of 41, and gave moments to 30 of 43 that have no magnetic order. Its competing phases and elements may have used any of our builds. Put on one zero, their energies agreed within 0.13 meV per atom in nine of ten, but about one magnetic run in fifty ended in another state."}, "notes": ["The moments are spins alone, and a site's is that within a sphere whose radius is about 0.4 of its atom's shortest bond.", "The values with spin–orbit coupling rest on a further run, with no atom moved and the spins started along c. All the others leave it out.", "Few compounds of Pa have been made, so a missing competing phase is likelier than usual.", "A partly filled 5f shell has several states in r²SCAN, and a calculation can end in one that is up to 0.1 eV per atom above the lowest, with another gap and another ranking of the magnetic orders.", "The moments on protactinium are the spins alone, without the orbital moment, which opposes the spin and is usually as large or larger. The real moments on protactinium, and their order, may be quite different, or they may vanish.", "r²SCAN puts the filled 5f levels of protactinium too high and the empty ones too low, so the real gap may be much wider than r²SCAN's.", "The ground state's two gaps alone don't show whether spin–orbit coupling has inverted the bands.", "With spin–orbit coupling a gap in r²SCAN+rVV10 is usually too narrow, unless the bands are inverted, so it needn't be nearer the real one than the gap without."], "caution": "Some of these results are doubtful; see the notes after them.", "values": {"magnetic_order": "ferromagnetic", "kind_of_order_is_decided_in_this_method": false, "net_moment_μB_per_formula_unit": 1.0, "magnetisation_T": 0.038, "site_moments_μB": {"Pa": 0.44}, "with_spin_orbit": {"sizes_of_spin_moments_μB": {"Pa": 0.35}, "net_spin_moment_μB_per_formula_unit": 0.82}, "without_it_on_the_same_k_points": {"sizes_of_spin_moments_μB": {"Pa": 0.44}, "net_spin_moment_μB_per_formula_unit": 1.0}, "list_of_orders": [{"order": "spins opposed in half of the Pa–Pa pairs at 3.94 Å, none at 4.14 Å and all at 7.64 Å", "energy_meV_per_magnetic_atom": -5.7}, {"order": "spins opposed in half of the Pa–Pa pairs at 3.94 Å, none at 4.14 Å and none at 7.64 Å", "energy_meV_per_magnetic_atom": -5.6}, {"order": "spins opposed in half of the Pa–Pa pairs at 3.94 Å, all at 4.14 Å and all at 7.64 Å", "energy_meV_per_magnetic_atom": -5.0}, {"order": "spins opposed in half of the Pa–Pa pairs at 3.94 Å, all at 4.14 Å and none at 7.64 Å", "energy_meV_per_magnetic_atom": -4.9}, {"order": "parallel spins", "energy_meV_per_magnetic_atom": 0}, {"order": "spins opposed in all of the Pa–Pa pairs at 3.94 Å, none at 4.14 Å and all at 7.64 Å", "energy_meV_per_magnetic_atom": 10.8}]}, "structure": {"cell": {"a": 6.562, "b": 12.59, "c": 7.664, "beta": 104.52}, "sites": [["Tl", "4g", 0, 0.1445, 0], ["Cu", "2c", 0, 0, 0.5], ["Pa", "4h", 0, 0.3357, 0.5], ["S", "4i", 0.2451, 0, 0.3458], ["S", "8j", 0.2505, 0.1962, 0.7172]], "relaxed_in": "r²SCAN+rVV10", "starting_structure": "a calculated one from the Alexandria database"}, "ground_state": {"method": "r²SCAN+rVV10", "program": "dft", "energy_above_hull_meV_per_atom": 88}, "notes_on_the_results": {"notes": ["By their coarse meshes of k-points, the list's energies can be several meV off.", "The magnetic order is undecided, since an order that lay near or below parallel spins in rougher runs has no final run on this structure. The values are for the lowest that has one.", "This is the lowest state found from 13 collinear starts. The list's distances and energies, per Pa, are from rougher runs with fewer k-points, on the structure to which parallel spins first relaxed. With the two compared states relaxed and with the full k-points, the best other state lies 1.3 meV per Pa higher. The list leaves out further states, from +0.2 up. In the list, the state at 0 is a metal.", "Parallel spins gain 18.9 meV per Pa by a distortion that changes the crystal's symmetry, to which an opposed order led. Much of that gain may come from another filling of the f orbitals, and not from the atoms' moves.", "A distortion to a lower symmetry strains the crystal by up to 0.8% and shifts atoms by up to 0.05 Å, which is averaged out in the structure that is given.", "Another order, which lay 5.6 meV per Pa below parallel spins in the rougher runs, has no final run on this state's structure. So their lead may be smaller."]}}